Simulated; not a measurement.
{"formula": "SrRu3O9", "space_group": "P2_1/m", "property": "lattice thermal conductivity", "of": {"temperature_K": 600}, "method": {"name": "the phonons' Boltzmann equation with three-phonon, four-phonon and isotope scattering but none by electrons or spins, and wave-like tunnelling between branches, on forces from r²SCAN", "program": "The DFT code, phono3py 4.13 and FourPhonon 1.3, with our own scripts for the force constants", "known_error": "In our test on six metals, against the lattice's part in published calculations that have the electrons' scattering, three came within 15% and three were about 2 to 4 times too high, and four carbides and nitrides that we checked for their high values were 4 to 9 times too high."}, "notes": ["The crystal is taken as perfectly ordered, and any mixing of its elements on one kind of site, as in a solid solution, would usually lower the conductivity, and greatly if their masses differ widely.", "The conductivity is a mean over directions, for the perfect lattice as it is at 0 K, whether or not that survives to this temperature.", "The force constants were fitted to the forces in 36 randomly displaced supercells, without the long-range forces of Born charges, which need a gap.", "The forces are those of the antiferromagnetic state that was calculated, at 0 K. Heat that the spins carry is left out, and so is their scattering of phonons. That scattering would lower the lattice's part, above all where the spins are disordered.", "In r²SCAN the crystal has no gap, or one of under 0.1 eV. Heat that electrons carry, which is most of a good metal's, is left out, and so is their scattering of phonons. In our test, InAs, InSb and black phosphorus, whose calculated gaps are under 0.1 eV, came within 13% of their measured conductivities. Cu, TiC and θ-TaN came within 15% of the lattice's part in published calculations that have that scattering, but W was 4 times as high. Al was about 2 to 3.5 times as high as published even without it. TiN, HfN, TaC and NbC, which were checked for their high values, were 4 to 9 times as high as published lattice parts.", "The strongest bonds set the cubic forces' share, which says little of a loosely held atom.", "The carriers' medians are weighted by the heat that each mode carries, and that of the free path needn't be the product of the other two. These medians follow whichever modes still carry the heat, so more scattering can raise them.", "Branches are counted from the lowest at each wavevector.", "The phonons' mesh has 225 wavevectors, and a listed mode's share of the heat is that of all its equivalent wavevectors together. The modes nearest Γ also stand for the longer waves that the mesh misses, so their shares, and those of the lowest frequencies, depend on the mesh.", "Tunnelling between branches is in the conductivity, and is left out of the shares of the heat and of the medians.", "An element's sites are numbered in the order in which the structure lists them.", "The heat capacity and the diffusivity too are the vibrations' alone.", "The supercells' electrons are smeared by 0.2 eV, which weakens any anomaly that comes from the Fermi surface.", "Wavevectors q are in the reciprocal axes of the conventional cell.", "The remaining notes are on the crystal's structure and ground state.", "A non-collinear magnetic order, of which none was calculated, may be lower.", "Without a U, r²SCAN can turn an insulating oxide or halide with moments into a metal.", "r²SCAN can give a metal moments that are too large, or that the real one lacks, and can choose the wrong order."], "caution": "Some of these results are doubtful; see the notes after them.", "structure": {"cell": {"a": 5.444, "b": 7.406, "c": 7.882, "beta": 94}, "sites": [["Sr", "2e", 0.0367, 0.25, 0.4384], ["Ru", "2a", 0, 0, 0], ["Ru", "4f", 0.4672, 0.0019, 0.6951], ["O", "2e", 0.0685, 0.25, 0.99], ["O", "2e", 0.3815, 0.25, 0.6828], ["O", "2e", 0.4478, 0.25, 0.301], ["O", "4f", 0.1646, 0.5472, 0.7913], ["O", "4f", 0.2829, 0.5361, 0.4736], ["O", "4f", 0.3012, 0.5372, 0.1244]], "relaxed_in": "r²SCAN", "starting_structure": "a calculated one from the Alexandria database"}, "values": {"conductivity_W_per_m_K": 3.5, "conductivity_by_axis_W_per_m_K": {"a": 2.8, "b": 5.0, "c": 2.8}, "principal_conductivities_W_per_m_K": [2.7, 2.9, 5.0], "isotopically_pure_conductivity_W_per_m_K": 3.5, "conductivity_in_100_nm_grains_W_per_m_K": 2.9, "conductivity_by_axis_within_one_100_nm_grain_W_per_m_K": {"a": 2.4, "b": 4.2, "c": 2.3}, "frequency_below_which_heat_is_carried_in_100_nm_grains_cm-1": {"50%": 84, "90%": 237}, "percent_of_heat_by_the_lowest_three_branches_in_100_nm_grains": 53, "lattice_thermal_diffusivity_mm2_per_s": 1.1, "isochoric_heat_capacity_MJ_per_m3_K": 3.15, "heat_carriers": {"median_free_path_nm": 13, "median_speed_km_per_s": 3.2, "median_lifetime_ps": 3.3, "percent_of_heat_capacity_that_carries_half_the_heat": 0.78}, "frequency_below_which_heat_is_carried_cm-1": {"50%": 72, "90%": 202}, "percent_of_heat_by_frequency_cm-1": {"0 to 50": 32, "50 to 100": 34, "100 to 150": 16, "150 to 200": 9, "200 to 250": 3, "250 to 300": 1, "300 to 350": 1, "over 350": 4}, "percent_of_heat_by_branch": {"1": 32, "2": 19, "3": 11, "4": 4, "5": 2, "6": 2, "7 to 78": 30}, "modes_that_carry_the_most_heat": [{"branch": 1, "at": "q = (0, 1/5, 0)", "equivalent_wavevectors": 2, "frequency_cm-1": 29, "speed_km_per_s": 3.2, "lifetime_ps": 57, "percent_of_heat": 5.4}, {"branch": 2, "at": "q = (0, 1/5, 0)", "equivalent_wavevectors": 2, "frequency_cm-1": 35, "speed_km_per_s": 3.8, "lifetime_ps": 24, "percent_of_heat": 3.2}, {"branch": 1, "at": "q = (1/9, 1/5, 0)", "equivalent_wavevectors": 4, "frequency_cm-1": 41, "speed_km_per_s": 3.6, "lifetime_ps": 16, "percent_of_heat": 3.0}, {"branch": 2, "at": "q = (1/9, 0, 0)", "equivalent_wavevectors": 2, "frequency_cm-1": 29, "speed_km_per_s": 4.2, "lifetime_ps": 21, "percent_of_heat": 2.4}, {"branch": 1, "at": "q = (1/9, 0, 0)", "equivalent_wavevectors": 2, "frequency_cm-1": 27, "speed_km_per_s": 3.8, "lifetime_ps": 25, "percent_of_heat": 2.3}, {"branch": 1, "at": "q = (0, 0, 1/5)", "equivalent_wavevectors": 2, "frequency_cm-1": 28, "speed_km_per_s": 3.2, "lifetime_ps": 26, "percent_of_heat": 2.3}, {"branch": 1, "at": "q = (1/9, 1/5, 1/5)", "equivalent_wavevectors": 4, "frequency_cm-1": 46, "speed_km_per_s": 3.3, "lifetime_ps": 17, "percent_of_heat": 2.2}, {"branch": 3, "at": "q = (1/9, 0, 0)", "equivalent_wavevectors": 2, "frequency_cm-1": 43, "speed_km_per_s": 6.2, "lifetime_ps": 9.0, "percent_of_heat": 2.1}], "heat_capacity_weighted_anharmonic_linewidth_percent_of_frequency": 4.9, "cubic_forces_at_classical_thermal_displacements_percent_of_harmonic": 24, "four_phonon_percent_of_heat_carrying_phonons_scattering": 11, "tunnelling_percent_of_conductivity": 23}, "ground_state": {"method": "r²SCAN", "program": "dft", "energy_above_hull_meV_per_atom": 53, "magnetic_order": "antiferromagnetic"}, "notes_on_the_results": {"notes": ["The direction of the lowest principal value lies 34° from c.", "The conductivity would be 10% higher without four-phonon scattering, and 2% lower in the relaxation-time approximation.", "Our own correction for the longest sound waves, which phono3py's mesh samples poorly, gives 12% of the conductivity.", "The grains' walls are taken to scatter every phonon. The conductivity in grains includes 0.81 W/(m K) of tunnelling, which was calculated again with the walls' scattering added to the modes' widths. The values by axis within one grain include tunnelling.", "Tunnelling isn't calculated again for the mean values without four-phonon scattering and with one isotope of each element, but is held at 0.81 W/(m K).", "By the fitted force constants, the lowest optical mode at Γ is 70 cm⁻¹, moving the atoms mostly along b, with 91% of its kinetic energy on Ru (77% on Ru1 and 14% on Ru2); and the lowest mode of the waves that double the cell, at q = (1/2, 0, 1/2), is 56 cm⁻¹, moving the atoms mostly along b, with 97% of its kinetic energy on Ru (96% on Ru1). A mode can be low because its atoms are heavy, so these shares needn't show which atom is held most loosely. But a separate calculation by frozen waves gave 35 cm⁻¹ for the lowest optical mode at Γ and 2i cm⁻¹ for the lowest mode of the waves that double the cell. So at least one of the two calculations is off there, and the conductivity may be too.", "At 600 K its phonons are strongly damped. Heat then also shifts their frequencies, which is left out, and can change the value by a third or more.", "The fitted force constants give no imaginary phonon.", "Its harmonic spectrum, by frozen waves, leaves it unsettled whether any mode is imaginary. The lowest came out at 2i cm⁻¹ at q = (1/2, 0, 0).", "The remaining notes are on the crystal's structure and ground state.", "The ground state leaves out spin–orbit coupling, which is strong on Ru, and can change or remove the moments, and with them the order and any gap."]}, "run_times": {"this_property": ["Drawing of randomly displaced supercells: 5 s on 4 vCPUs (Intel Xeon).", "r²SCAN single point, 36 runs (spin-polarised): from 2.8 min (156 atoms, 12 k-points) to 12 min (260 atoms, 12 k-points) on 16 vCPUs (AMD EPYC), summing to 4.1 h.", "r²SCAN single point, 4 runs (260 atoms, spin-polarised): from 6.0 min (16 k-points) to 10 min (18 k-points) on 32 vCPUs (AMD EPYC), summing to 32 min.", "phono3py and FourPhonon, phonon Boltzmann transport with three-phonon scattering and randomly sampled four-phonon processes, after a fit of force constants to given forces (26 atoms, 225 three-phonon q-points): 13 min on 16 vCPUs (AMD EPYC).", "Together these used 86 vCPU-hours."]}}